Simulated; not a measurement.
{"series": "Ions by the loss of O from MO(OH)3, in the gas", "what_changes": "the central atom, M", "about": "These values are gathered from the members' own records, and the series may have further members that aren't given here. A pair of members is compared in the methods that have both. The methods disagree on it if two put it in opposite orders, each by more than any stated margin, and it's otherwise too close to tell if one is within that margin. Signs are counted likewise. A percentage is null where the mean size is within the margin. Agreement between methods doesn't show that they're right.", "quantities": [{"quantity": "the threshold at 0 K of dissociative attachment, with the electron on what is lost, in eV", "methods_and_checks": ["A threshold is the least energy that an electron has to bring for the parts at rest, with no barrier or resonance calculated, and a negative one means that the step gives out energy. Single points in PySCF, in a triple-zeta basis with diffuse functions (quadruple zeta for CCSD(T)), on ωB97X-D3(BJ) structures, with a shared spin–orbit shift and, unless the value is vertical, zero-point energy. A member may never have been made. Each ion has the lowest form that any start reached. Other isomers weren't searched for, and may lie lower. Thresholds of attachment aren't checked against measurements."], "members": [{"member": "e⁻ + VO(OH)3 → V(OH)3 + O⁻", "note": "ωB97M-V is 0.93 eV from CCSD(T) for this value, so the main value is unsure. CCSD(T) is unsure, since its triples move it by 1.44 eV for this value.", "ωB97M-V": 4.21, "PBE0-D3(BJ)": 4.44, "r²SCAN-D4": 5.24, "B2GP-PLYP-D3(BJ)": 5.41, "CCSD(T)": 5.14}, {"member": "e⁻ + NbO(OH)3 → Nb(OH)3 + O⁻", "note": "The methods disagree on the spin of Nb(OH)3: the triplet is lower in PBE0-D3(BJ) and r²SCAN-D4, by up to 0.15 eV. The relaxed Nb(OH)3 is taken as the singlet in every method.", "ωB97M-V": 6.18, "PBE0-D3(BJ)": 6.49, "r²SCAN-D4": 6.77, "B2GP-PLYP-D3(BJ)": 6.64, "CCSD(T)": 6.52}, {"member": "e⁻ + TaO(OH)3 → Ta(OH)3 + O⁻", "ωB97M-V": 6.44, "PBE0-D3(BJ)": 6.66, "r²SCAN-D4": 6.88, "B2GP-PLYP-D3(BJ)": 6.79, "CCSD(T)": 6.65}], "agreement": {"margin": 0.05, "all methods": {"on_each_member's_sign": {"agree": 3, "disagree": 0}, "on_each_pair's_order": {"agree": 3, "disagree": 0}}, "PBE0-D3(BJ) against ωB97M-V": {"on_each_member's_sign": {"agree": 3, "disagree": 0}, "on_each_pair's_order": {"agree": 3, "disagree": 0}, "mean_difference": 0.253, "mean_absolute_difference_as_percent_of_the_mean_size": 4.5, "mean_absolute_difference_in_changes_between_members_as_percent_of_their_mean_size": 4.0}, "r²SCAN-D4 against ωB97M-V": {"on_each_member's_sign": {"agree": 3, "disagree": 0}, "on_each_pair's_order": {"agree": 3, "disagree": 0}, "mean_difference": 0.687, "mean_absolute_difference_as_percent_of_the_mean_size": 12.2, "mean_absolute_difference_in_changes_between_members_as_percent_of_their_mean_size": 26.5}, "B2GP-PLYP-D3(BJ) against ωB97M-V": {"on_each_member's_sign": {"agree": 3, "disagree": 0}, "on_each_pair's_order": {"agree": 3, "disagree": 0}, "mean_difference": 0.67, "mean_absolute_difference_as_percent_of_the_mean_size": 11.9, "mean_absolute_difference_in_changes_between_members_as_percent_of_their_mean_size": 38.1}, "CCSD(T) against ωB97M-V": {"on_each_member's_sign": {"agree": 3, "disagree": 0}, "on_each_pair's_order": {"agree": 3, "disagree": 0}, "mean_difference": 0.493, "mean_absolute_difference_as_percent_of_the_mean_size": 8.8, "mean_absolute_difference_in_changes_between_members_as_percent_of_their_mean_size": 32.3}}}, {"quantity": "the threshold at 0 K of dissociative ionisation, in eV", "methods_and_checks": ["A threshold is the least energy that an electron has to bring for the parts at rest, with no barrier or resonance calculated, and a negative one means that the step gives out energy. Single points in PySCF, in a triple-zeta basis with diffuse functions (quadruple zeta for CCSD(T)), on ωB97X-D3(BJ) structures, with a shared spin–orbit shift and, unless the value is vertical, zero-point energy. A member may never have been made. Each ion has the lowest form that any start reached. Other isomers weren't searched for, and may lie lower. The check that follows covers only the members that are marked as within it. On 16 measured thresholds of dissociative ionisation (of halomethanes, three hydrides and three carbonyls), ωB97M-V is off by a mean of 0.25 eV (2.1%), which passes the limit of 3% that was set beforehand, as do its trends."], "members": [{"member": "e⁻ + VO(OH)3 → V(OH)3⁺ + O + 2 e⁻", "note": "ωB97M-V is 0.60 eV from CCSD(T) for this value, so the main value is unsure. CCSD(T) is unsure, since its triples move it by 0.94 eV for this value.", "ωB97M-V": 13.41, "PBE0-D3(BJ)": 13.42, "r²SCAN-D4": 13.98, "B2GP-PLYP-D3(BJ)": 14.17, "CCSD(T)": 14.01}, {"member": "e⁻ + NbO(OH)3 → Nb(OH)3⁺ + O + 2 e⁻", "ωB97M-V": 14.02, "PBE0-D3(BJ)": 13.98, "r²SCAN-D4": 14.26, "B2GP-PLYP-D3(BJ)": 14.25, "CCSD(T)": 14.27}, {"member": "e⁻ + TaO(OH)3 → Ta(OH)3⁺ + O + 2 e⁻", "ωB97M-V": 14.25, "PBE0-D3(BJ)": 14.19, "r²SCAN-D4": 14.44, "B2GP-PLYP-D3(BJ)": 14.42, "CCSD(T)": 14.4}], "agreement": {"margin": 0.05, "all methods": {"on_each_member's_sign": {"agree": 3, "disagree": 0}, "on_each_pair's_order": {"agree": 3, "disagree": 0}}, "PBE0-D3(BJ) against ωB97M-V": {"on_each_member's_sign": {"agree": 3, "disagree": 0}, "on_each_pair's_order": {"agree": 3, "disagree": 0}, "mean_difference": -0.03, "mean_absolute_difference_as_percent_of_the_mean_size": 0.3, "mean_absolute_difference_in_changes_between_members_as_percent_of_their_mean_size": 8.3}, "r²SCAN-D4 against ωB97M-V": {"on_each_member's_sign": {"agree": 3, "disagree": 0}, "on_each_pair's_order": {"agree": 3, "disagree": 0}, "mean_difference": 0.333, "mean_absolute_difference_as_percent_of_the_mean_size": 2.4, "mean_absolute_difference_in_changes_between_members_as_percent_of_their_mean_size": 45.2}, "B2GP-PLYP-D3(BJ) against ωB97M-V": {"on_each_member's_sign": {"agree": 3, "disagree": 0}, "on_each_pair's_order": {"agree": 3, "disagree": 0}, "mean_difference": 0.387, "mean_absolute_difference_as_percent_of_the_mean_size": 2.8, "mean_absolute_difference_in_changes_between_members_as_percent_of_their_mean_size": 70.2}, "CCSD(T) against ωB97M-V": {"on_each_member's_sign": {"agree": 3, "disagree": 0}, "on_each_pair's_order": {"agree": 3, "disagree": 0}, "mean_difference": 0.333, "mean_absolute_difference_as_percent_of_the_mean_size": 2.4, "mean_absolute_difference_in_changes_between_members_as_percent_of_their_mean_size": 53.6}}}, {"quantity": "the threshold at 0 K of dissociative attachment, with the electron on what remains, in eV", "methods_and_checks": ["A threshold is the least energy that an electron has to bring for the parts at rest, with no barrier or resonance calculated, and a negative one means that the step gives out energy. Single points in PySCF, in a triple-zeta basis with diffuse functions (quadruple zeta for CCSD(T)), on ωB97X-D3(BJ) structures, with a shared spin–orbit shift and, unless the value is vertical, zero-point energy. A member may never have been made. Each ion has the lowest form that any start reached. Other isomers weren't searched for, and may lie lower. Thresholds of attachment aren't checked against measurements."], "members": [{"member": "e⁻ + VO(OH)3 → V(OH)3⁻ + O", "note": "ωB97M-V is 0.84 eV from CCSD(T) for this value, so the main value is unsure. CCSD(T) is unsure, since its triples move it by 1.72 eV for this value.", "ωB97M-V": 4.82, "PBE0-D3(BJ)": 4.94, "r²SCAN-D4": 5.97, "B2GP-PLYP-D3(BJ)": 5.9, "CCSD(T)": 5.66}, {"member": "e⁻ + NbO(OH)3 → Nb(OH)3⁻ + O", "note": "In the reference determinant of CCSD(T), Nb(OH)3⁻ is a mixture of spins (⟨S²⟩ is 0.91, against 0.75 for a pure doublet), which makes CCSD(T) and B2GP-PLYP-D3(BJ) less sure.", "ωB97M-V": 7.37, "PBE0-D3(BJ)": 7.37, "r²SCAN-D4": 7.69, "B2GP-PLYP-D3(BJ)": 7.76, "CCSD(T)": 7.49}, {"member": "e⁻ + TaO(OH)3 → Ta(OH)3⁻ + O", "note": "In the reference determinant of B2GP-PLYP-D3(BJ), Ta(OH)3⁻ is a mixture of spins (⟨S²⟩ is 0.93, against 0.75 for a pure doublet), which makes B2GP-PLYP-D3(BJ) less sure.", "ωB97M-V": 8.02, "PBE0-D3(BJ)": 7.99, "r²SCAN-D4": 8.3, "B2GP-PLYP-D3(BJ)": 8.27, "CCSD(T)": 8.02}], "agreement": {"margin": 0.05, "all methods": {"on_each_member's_sign": {"agree": 3, "disagree": 0}, "on_each_pair's_order": {"agree": 3, "disagree": 0}}, "PBE0-D3(BJ) against ωB97M-V": {"on_each_member's_sign": {"agree": 3, "disagree": 0}, "on_each_pair's_order": {"agree": 3, "disagree": 0}, "mean_difference": 0.03, "mean_absolute_difference_as_percent_of_the_mean_size": 0.7, "mean_absolute_difference_in_changes_between_members_as_percent_of_their_mean_size": 4.7}, "r²SCAN-D4 against ωB97M-V": {"on_each_member's_sign": {"agree": 3, "disagree": 0}, "on_each_pair's_order": {"agree": 3, "disagree": 0}, "mean_difference": 0.583, "mean_absolute_difference_as_percent_of_the_mean_size": 8.7, "mean_absolute_difference_in_changes_between_members_as_percent_of_their_mean_size": 27.2}, "B2GP-PLYP-D3(BJ) against ωB97M-V": {"on_each_member's_sign": {"agree": 3, "disagree": 0}, "on_each_pair's_order": {"agree": 3, "disagree": 0}, "mean_difference": 0.573, "mean_absolute_difference_as_percent_of_the_mean_size": 8.5, "mean_absolute_difference_in_changes_between_members_as_percent_of_their_mean_size": 25.9}, "CCSD(T) against ωB97M-V": {"on_each_member's_sign": {"agree": 3, "disagree": 0}, "on_each_pair's_order": {"agree": 3, "disagree": 0}, "mean_difference": 0.32, "mean_absolute_difference_as_percent_of_the_mean_size": 4.8, "mean_absolute_difference_in_changes_between_members_as_percent_of_their_mean_size": 26.3}}}]}